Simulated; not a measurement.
{"fragment": "SiHOC(CH3)(CHC(CH3)(O))", "formula": "SiC5H8O2", "face": "Ir(100)", "about": "Part of a network of reactions for the thermal atomic layer deposition of Ir on itself. The slab was cut from the crystal at rev-vdW-DF2's lattice (a = 3.859 Å), and is 7.7 Å thick, with its lowest 60% of atoms held. In rev-vdW-DF2 its surface energy is 22% above that of the lowest face that was tried, (111). In rev-vdW-DF2's tests of this slab with Cl, CO and an adatom, a finer k-mesh than the energies' moved an energy of adsorption by up to 0.009 eV (0.5%), a wider cell (where the site was the same) by 0.02 eV (0.9%), and more held layers by 0.06 eV (3.3%), where the percentages are of those energies' mean size. This face is as it was cut. A real clean Ir(100) takes on a denser, nearly hexagonal top layer, which many adsorbates undo, and which wasn't calculated.", "method": "Plane-wave PAW DFT. rev-vdW-DF2 made the structures and vibrations, from starts that learned potentials proposed, and r²SCAN+rVV10, optB88-vdW and RPBE are single points on those structures. optB88-vdW is close kin to rev-vdW-DF2, so their agreement shows little, and RPBE has no dispersion, so it binds large fragments too weakly. A star marks what is adsorbed. Each fragment is alone in its cell on a clean face, where a film that grows is crowded and rough. Energies are electronic, with no zero-point energy unless they say so. The slab is Ir80, with its lowest 48 atoms held, in a cell of 1.19 nm² by 25 Å, with a dipole correction. Its k-mesh is 2×2 shifted for structures and 3×3 shifted for energies, which are extrapolated from a Gaussian smearing of 0.2 eV. Each energy had a search for lower electronic states. rev-vdW-DF2's also tested for a magnet, and the other methods have spin only where it found one. Free molecules and solids were relaxed in rev-vdW-DF2 too, in cells and meshes of their own, and each method has one cutoff for them and the slab. Atoms count as bonded within 1.22 times the sum of their covalent radii plus 0.1 Å, and hollows of different stacking aren't told apart. Wavenumbers are with the slab held still, so by the reduced mass the stretch of a bond to one of its atoms is too low, by up to about half where that atom is much the lighter.", "search": "The learned potential PET-MAD relaxed 112 starts, which were made by docking it at random sites. It then tried 96 changes to the lowest. Another learned potential relaxed 144 more starts. DFT relaxed 5 of the proposed structures.", "known_errors": ["Against 9 binding energies of H, O and small molecules on Ru, Rh and Ir, derived from measurements, the mean absolute error was 0.33 eV (29% of the mean size) in rev-vdW-DF2, 0.49 (43%) in r²SCAN+rVV10, 0.33 (29%) in optB88-vdW and 0.29 (25%) in RPBE. In rev-vdW-DF2, all of them were too strong. RPBE's error is mostly that of NH₃ and two alkanes, which it binds too weakly or not at all. In rev-vdW-DF2, 7 differences between them of over 0.2 eV (0.61 on average) were 25% off, and 100% had the right sign. So rev-vdW-DF2 missed our pass mark (0.2 eV and 25%, with differences under 50% off and 85% right in sign). Trends between faces are barely tested. No measured case had a halogen, a precursor or a large ligand, or was on Mo or a compound.", "A random 75 early fragments were searched again, about three times as hard and from another seed. In rev-vdW-DF2 that found a state over 0.1 eV lower (3% of a mean formation energy) in 6 of them, by at most 0.8 eV. The larger ones among them had had about 50 to 65 starts on PET-MAD, where later ones have 112."], "first_starts_that_became_something_else_on_PET-MAD": {"cyclo[C(CH3)(CHC(CH3)(O))OSi]* + H*": 30, "SiOC(CH3)(CHC(CH3)(O))* + H*": 18, "acac* + SiH*": 11, "acac* + H* + Si*": 6, "others": 11}, "formation_energy_eV": {"reaction": "5 CH4(g) + 2 H2O(g) + SiH4(g) → SiHOC(CH3)(CHC(CH3)(O))* + 10 H2(g)", "rev-vdW-DF2": 1.14, "r²SCAN+rVV10": 1.25, "optB88-vdW": 1.16, "RPBE": 4.14, "range": "3.00 eV, 156% of their mean size (0.11 eV without RPBE)", "signs": "agree"}, "in_rev-vdW-DF2": {"bonded": "C to 1 Ir (×2); O to 1 Ir; C to 2 Ir; Si to 2 Ir", "bonds_to_the_slab_Å": {"C5–Ir(s)": [2.18], "O6–Ir(s)": [2.02], "C7–Ir(s)": [2.38, 2.45], "C9–Ir(s)": [2.12], "Si15–Ir(s)": [2.35, 2.42]}, "own_bonds_Å": {"C1–C5": 1.52, "C5–O6": 1.36, "C5–C7": 1.47, "C7–C9": 1.49, "C9–C10": 1.51, "C9–O14": 1.41, "O14–Si15": 1.69, "Si15–H16": 1.49}, "bader_charge_e": 0.32, "bader_charges_e": {"C1": 0.03, "C5": 0.52, "O6": -0.97, "C7": -0.13, "C9": 0.43, "C10": 0.03, "O14": -1.31, "Si15": 2.09}, "work_function_eV": {"clean": 5.81, "with_it": 5.13}, "d_band_centre_of_the_bonded_atoms_when_clean_eV": -2.02, "largest_move_of_a_slab_atom_Å": 0.1, "wavenumbers_cm-1": "81 96 119 176 187 208 225 237 243 269 282 317 337 380 417 453 500 520 554 610 706 774 793 860 895 951 977 992 1007 1061 1115 1177 1219 1321 1343 1346 1389 1410 1415 1419 2138 2908 2919 2969 2979 3012 3031 3044", "poses_and_their_eV_above_it_on_the_structures_mesh": [["C to 1 Ir (×2); O to 1 Ir; C to 2 Ir; Si to 2 Ir", 0.0], ["C to 1 Ir (×3); O to 2 Ir; Si to 2 Ir", 0.05], ["C to 1 Ir (×3); O to 1 Ir; Si to 4 Ir", 0.07], ["C to 1 Ir (×3); O to 2 Ir; Si to 2 Ir", 0.1], ["C to 1 Ir (×3); O to 1 Ir; Si to 2 Ir", 0.11]], "structure_Å": "C1 0.00 0.00 3.04; H2 0.25 0.35 4.05; H3 -0.93 0.50 2.72; H4 -0.16 -1.09 3.05; C5 1.13 0.39 2.10; O6 1.28 1.74 2.00; C7 2.28 -0.52 2.04; H8 2.04 -1.54 2.35; C9 3.73 -0.24 2.20; C10 4.17 1.04 2.89; H11 3.63 1.92 2.51; H12 5.25 1.18 2.75; H13 3.97 0.94 3.97; O14 4.45 -1.31 2.76; Si15 4.96 -2.70 1.95; H16 5.21 -3.57 3.13; Ir(s) 0.94 -0.41 0.09; Ir(s) 0.99 2.36 0.09; Ir(s) 3.74 -0.35 0.09; Ir(s) 6.42 -3.08 0.06; Ir(s) 3.69 -3.14 0.01"}, "run_times": ["a search for a fragment's poses with the learned potential PET-MAD (96 atoms): 1,140 s on 16 vCPUs (AMD EPYC).", "relaxations with a learned potential, and not DFT (96 atoms): 29 s on one shared H100.", "rev-vdW-DF2 relaxation of a slab, 6 runs (80 to 96 atoms): 58 to 341 s each on 16 vCPUs (AMD EPYC, Intel Xeon).", "rev-vdW-DF2 single point on a slab, with a search for lower electronic states, 4 runs (80 to 96 atoms): 29 to 1,464 s each on 16 vCPUs (AMD EPYC, Intel Xeon).", "r²SCAN+rVV10 single point on a slab, with a search for lower electronic states, 2 runs (80 to 96 atoms): 193 to 279 s each on 16 vCPUs (AMD EPYC).", "optB88-vdW single point on a slab, with a search for lower electronic states, 2 runs (80 to 96 atoms): 49 to 182 s each on 16 vCPUs (AMD EPYC, Intel Xeon).", "RPBE single point on a slab, with a search for lower electronic states, 2 runs (80 to 96 atoms): 44 to 56 s each on 16 vCPUs (AMD EPYC).", "rev-vdW-DF2 force constants of an adsorbate by finite differences in the DFT code, 3 runs (96 atoms): 814 to 1,484 s each on 16 vCPUs (AMD EPYC, Intel Xeon)."]}